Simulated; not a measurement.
{"formula": "Rb2TiI2Cl4", "space_group": "I4/mmm", "property": "refractive index and optical absorption", "method": {"name": "r²SCAN+rVV10 by independent particles, moved to HSE06's gap, without excitons, local fields, phonons or spin–orbit coupling", "program": "dft", "known_error": "In our tests on 54 crystals with direct gaps over 1.2 eV, it missed the refractive index measured below the gap by 3% on average, while Abbe numbers were about a quarter too high, and absorption near the edge was often only half the measured."}, "notes": ["If p, d or f levels of I form a band edge, spin–orbit coupling mixes them, which can brighten a weak or forbidden transition, though not one that parity forbids, and can shrink the spread between polarisations.", "The onsets share the error of HSE06's gap. We have no test on such crystals, and in our tests on other compounds of early transition metals HSE06 was usually wider than the measured gap, mostly an edge of absorption, by 0.4 to 1.0 eV.", "The remaining notes are on the crystal's structure and ground state.", "The gap of a halide in r²SCAN+rVV10 is typically 25 to 35% too narrow, by our tests.", "With spin–orbit coupling a gap in r²SCAN+rVV10 is usually too narrow, so it needn't be nearer the real one than the gap without."], "caution": "Some of these results are doubtful; see the notes after them.", "values": {"refractive_index_at_long_wavelengths": 2.03, "electronic_permittivity": 4.14, "refractive_index_at_589_nm": 2.26, "refractive_index_at_589_nm_by_polarisation": {"across c": 2.18, "along c": 2.41}, "birefringence_at_long_wavelengths": 0.148, "birefringence_at_589_nm": 0.237, "abbe_number": null, "onset_of_direct_absorption_at_1_per_μm_eV": 2.5, "onset_above_band_gap_eV": 0.09, "onset_of_direct_absorption_at_10_per_μm_eV": 2.7, "direct_absorption_at_589_nm_per_μm": 0, "efficiency_of_an_ideal_solar_cell_0.5_μm_thick_by_direct_absorption_percent": 12.2}, "structure": {"cell": {"a": 7.419, "c": 10.338}, "sites": [["Rb", "4d", 0, 0.5, 0.25], ["Ti", "2a", 0, 0, 0], ["I", "4e", 0, 0, 0.2691], ["Cl", "8h", 0.2224, 0.2224, 0]], "relaxed_in": "r²SCAN+rVV10", "starting_structure": "a calculated one, made by putting other elements into a structure from the Materials Project or the Crystallography Open Database and relaxing it with the learned potential PET-OMat"}, "ground_state": {"method": "r²SCAN+rVV10", "program": "dft", "energy_above_hull_meV_per_atom": 18, "magnetic_order": "none"}, "notes_on_the_results": {"notes": ["Every transition is moved up by 0.87 eV, which makes the least direct gap 2.43 eV, as in HSE06. The band gap in HSE06 is 2.41 eV, and without phonons nothing is absorbed between the two.", "The transition across r²SCAN+rVV10's least direct gap, at Γ, is forbidden or nearly so: its Kane energy 2|p|²/m is under 0.01 eV. The first transition at that point whose mean Kane energy is 1 eV or more lies 1.77 eV higher.", "Some polarisation reaches 1 per μm at 2.48 eV, and at 2.62 eV all of them do, a spread of 0.14 eV. By axis, it is first reached at 2.48 eV across c and 2.62 eV along c.", "Up to 9 eV, the mean ε₂, smoothed by 0.1 eV, has peaks of 5.5 at 2.9 eV, 7.6 at 4.4 eV, 1.7 at 6.3 eV and 2.5 at 7.5 eV.", "The mean index rises by 0.4920 from 656 to 486 nm, for an Abbe number of 2.6, which doesn't count, since the crystal absorbs at or near those wavelengths.", "Sunlight (AM1.5G) offers 7.4 mA/cm² above the band gap of 2.41 eV, of which a film 500 nm thick on a mirror, with no reflection at its front, absorbs 6.3. With only the radiative loss of a perfect absorber with that gap, a film's efficiency would be 12.2%.", "Spin–orbit coupling, which is left out, narrows the least direct gap by 0.25 eV, and may move the onsets by as much."]}, "run_times": {"this_property": ["HSE06 single point with band energies (9 atoms, 3×3×3 k-mesh, bands at 5 k-points): 16 s on 16 vCPUs (Intel Xeon).", "r²SCAN+rVV10 single point with independent-particle optics (9 atoms, 75 k-points, 101 bands, k·p interpolation between the k-points): 36 s on 4 vCPUs (AMD EPYC).", "r²SCAN+rVV10 single point with independent-particle optics (9 atoms, 75 k-points, 1 k-point for the optics, 23 empty bands): 16 s on 4 vCPUs (AMD EPYC).", "Together these used 7.7 vCPU-minutes."]}}